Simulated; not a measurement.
{"material": "amorphous Mg₀.₆Ta₀.₄O₁.₆ on 4H-SiC", "family": "amorphous insulators on GaN and silicon carbide", "design": {"channel": "4H-SiC", "host": "Mg", "guest": "Ta", "share": 0.4, "nitrogen": 0}, "what": "band alignment of amorphous Mg₀.₆Ta₀.₄O₁.₆ on 4H-SiC(0001)", "method": "The line-up is the mean of 10 stacks in r²SCAN, and the insulator's edges are the median of 6 vibrating cells in dielectric-dependent PBE0. All were quenched with the learned potential PET-MAD. The channel's edges are HSE06's, with spin–orbit coupling. The code is our DFT code, but for the channel's lattice and spin–orbit shift and the permittivity, which are VASP's. The interfaces are abrupt, with no interlayer. A stack has a gap if r²SCAN gives it over 0.3 eV at its one k-point. The others are averaged in, and the barriers are unsound if they are the majority. The optical permittivity is from r²SCAN in VASP.", "check_against_measurements": {"summary": "Barriers for holes were compared with 18 photoemission values from three groups, mostly of simple oxides on GaN. A change of insulator within one group's values was 0.63 eV off, against 1.03 eV for predicting no change, but among the metal oxides alone it was hardly better than predicting no change. Barriers for electrons failed the same check (1.6 eV off, no better than no change), and oxynitrides, the interface's own dipole and the other properties are unchecked.", "properties": {"barrier for holes": {"bar": "missed, with an error in a change of 0.63 eV, where 0.5 was allowed and predicting no change gives 1.03", "least_change_taken_as_resolved": "0.65 eV"}}, "failed": {"barrier for electrons": "an error in a change of 1.63 eV, against a bar of 0.50 and 1.60 for predicting no change"}}, "known_limit": "Against 12 measured cases on GaN and SiC, ten of this method's conduction edges were within about 0.8 eV, as often high as low. MgO's was about 3 eV too low, and that of an oxide of Al and Ti 1.5 eV too high. So a change in the barrier for electrons between insulators was no better than predicting none.", "caveats": ["By our own rule, a cell is partly crystallised if its cations' strongest Bragg peak is over half a perfect crystal's. Glassy ones have 0.15 to 0.4 of it, and some lie between.", "The hybrid's gaps of these glasses can miss those of real films by about 2 eV either way. Silica's is 9.9 eV against a measured 8.9 (Afanas'ev and Stesmans, 2000), and MgO's barriers on GaN are 2.3 eV for holes and 0.1 for electrons, against a measured 1.2 and 2.8 (Supardan and colleagues, 2019)."], "why_null": "On GaN, this method put the conduction edge about 3 eV too low for MgO, and 1.5 eV too high for an oxide of Al and Ti, so it gives no barrier for electrons for insulators like those.", "percent_of_stacks_with_a_gap": 100.0, "channel_gap_ev": 3.137, "values": {"electron_barrier_ev": null, "hole_barrier_ev": 2.572, "insulator_gap_ev": 6.568, "density_g_cm3": 5.632, "optical_permittivity": 3.326}, "standard_errors_of_sampling": {"electron_barrier_ev": null, "hole_barrier_ev": 0.154, "insulator_gap_ev": 0.104, "density_g_cm3": 0.063, "optical_permittivity": 0.041}, "partly_crystallised_but_counted_with_the_rest": {"stacks": "1 of 10", "cells_of_the_glass": "0 of 6"}, "definitions": "The barrier for holes is the channel's valence edge less the insulator's, and that for electrons is the insulator's conduction edge less the channel's. By our own rule, the glass's valence edge passes over one filled level for every 20 anions, which in oxides usually puts it 0.2 to 0.7 eV under the highest, and with nitrogen can put it further. Its conduction edge passes over up to as many empty levels that are spread over fewer than ten atoms.", "run_times": ["r²SCAN and HSE06 on the channel's crystal in our DFT code (8 atoms): 8 s on 16 vCPUs (Intel Xeon).", "melt, quench and vibrations of the glass with PET-MAD, 6 runs (117 atoms): 2,294 to 2,632 s each on 4 vCPUs (AMD EPYC).", "r²SCAN relaxation of the glass in our DFT code, 6 runs (117 atoms): 145 to 915 s each on 16 vCPUs (AMD EPYC, Intel Xeon).", "levels of the glass in our DFT code, once with HSE06 and twice with dielectric-dependent PBE0, 6 runs (117 atoms): 263 to 670 s each on 16 vCPUs (AMD EPYC, Intel Xeon).", "melt and quench of the insulator on the channel with PET-MAD, 10 runs (284 atoms): 1,357 to 2,039 s each on 16 vCPUs (AMD EPYC).", "r²SCAN relaxation of the stack in our DFT code, 10 runs (380 atoms): 236 to 655 s each on 16 vCPUs (Intel Xeon)."]}